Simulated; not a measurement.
{"formula": "Al2WO6", "space_group": "P-31m", "property": "lattice thermal conductivity", "of": {"temperature_K": 300}, "method": {"name": "the phonons' Boltzmann equation with three-phonon, four-phonon and isotope scattering, and wave-like tunnelling between branches, on forces from r²SCAN", "program": "The DFT code, phono3py 4.13 and FourPhonon 1.3, with our own scripts for the force constants", "known_error": "In our test of r²SCAN near 300 K on 44 crystals that are bonded in three dimensions, it lay typically 13% above single crystals' measured values and 50% above polycrystals', and one in ten was off by a factor of 2."}, "notes": ["The crystal is taken as perfectly ordered, and any mixing of its elements on one kind of site, as in a solid solution, would usually lower the conductivity, and greatly if their masses differ widely.", "The conductivity is a mean over directions, for the perfect lattice as it is at 0 K, whether or not that survives to this temperature.", "The force constants were fitted to the forces in 100 randomly displaced supercells, with Born charges found by perturbation theory with r²SCAN.", "The strongest bonds set the cubic forces' share, which says little of a loosely held atom.", "The carriers' medians are weighted by the heat that each mode carries, and that of the free path needn't be the product of the other two. These medians follow whichever modes still carry the heat, so more scattering can raise them.", "Branches are counted from the lowest at each wavevector.", "The phonons' mesh has 1,331 wavevectors, and a listed mode's share of the heat is that of all its equivalent wavevectors together. The modes nearest Γ also stand for the longer waves that the mesh misses, so their shares, and those of the lowest frequencies, depend on the mesh.", "Tunnelling between branches is in the conductivity, and is left out of the shares of the heat and of the medians.", "The grains' walls are taken to scatter every phonon. The values by axis within one grain have the bulk crystal's tunnelling.", "Wavevectors q are in the reciprocal axes of the conventional cell.", "The values leave out spin–orbit coupling.", "The remaining notes are on the crystal's structure and ground state.", "The gap in r²SCAN is typically 20 to 30% too narrow, by our tests."], "values": {"conductivity_W_per_m_K": 23, "conductivity_by_axis_W_per_m_K": {"a": 21, "b": 21, "c": 26}, "isotopically_pure_conductivity_W_per_m_K": 23, "conductivity_in_100_nm_grains_W_per_m_K": 13, "conductivity_by_axis_within_one_100_nm_grain_W_per_m_K": {"a": 13, "b": 13, "c": 14}, "frequency_below_which_heat_is_carried_in_100_nm_grains_cm-1": {"50%": 144, "90%": 444}, "percent_of_heat_by_the_lowest_three_branches_in_100_nm_grains": 68, "lattice_thermal_diffusivity_mm2_per_s": 7.6, "isochoric_heat_capacity_MJ_per_m3_K": 3.0, "heat_carriers": {"median_free_path_nm": 66, "median_speed_km_per_s": 4.4, "median_lifetime_ps": 13, "percent_of_heat_capacity_that_carries_half_the_heat": 1.1}, "frequency_below_which_heat_is_carried_cm-1": {"50%": 111, "90%": 358}, "percent_of_heat_by_frequency_cm-1": {"0 to 50": 13, "50 to 100": 29, "100 to 150": 28, "150 to 200": 10, "200 to 250": 2, "250 to 300": 3, "300 to 350": 4, "350 to 400": 4, "400 to 450": 2, "450 to 500": 3, "over 500": 3}, "percent_of_heat_by_branch": {"1": 29, "2": 24, "3": 28, "4": 2, "5": 2, "6": 2, "7 to 27": 14}, "modes_that_carry_the_most_heat": [{"branch": 1, "at": "q = (1/11, 0, 1/11)", "equivalent_wavevectors": 12, "frequency_cm-1": 48, "speed_km_per_s": 4.4, "lifetime_ps": 100, "percent_of_heat": 6.2}, {"branch": 3, "at": "q = (1/11, 0, 0)", "equivalent_wavevectors": 6, "frequency_cm-1": 62, "speed_km_per_s": 8.1, "lifetime_ps": 44, "percent_of_heat": 5.1}, {"branch": 3, "at": "q = (0, 0, 1/11)", "equivalent_wavevectors": 2, "frequency_cm-1": 59, "speed_km_per_s": 8.2, "lifetime_ps": 110, "percent_of_heat": 4.5}, {"branch": 3, "at": "q = (1/11, 0, 1/11)", "equivalent_wavevectors": 12, "frequency_cm-1": 91, "speed_km_per_s": 8.5, "lifetime_ps": 18, "percent_of_heat": 4.0}, {"branch": 2, "at": "q = (1/11, 0, 0)", "equivalent_wavevectors": 6, "frequency_cm-1": 44, "speed_km_per_s": 5.8, "lifetime_ps": 53, "percent_of_heat": 3.2}, {"branch": 2, "at": "q = (1/11, 0, 1/11)", "equivalent_wavevectors": 12, "frequency_cm-1": 55, "speed_km_per_s": 5.4, "lifetime_ps": 29, "percent_of_heat": 2.6}, {"branch": 1, "at": "q = (1/11, 0, 0)", "equivalent_wavevectors": 6, "frequency_cm-1": 36, "speed_km_per_s": 4.8, "lifetime_ps": 52, "percent_of_heat": 2.1}, {"branch": 3, "at": "q = (1/11, 0, 2/11)", "equivalent_wavevectors": 12, "frequency_cm-1": 134, "speed_km_per_s": 7.4, "lifetime_ps": 12, "percent_of_heat": 1.6}], "heat_capacity_weighted_anharmonic_linewidth_percent_of_frequency": 0.84, "cubic_forces_at_classical_thermal_displacements_percent_of_harmonic": 11, "four_phonon_percent_of_heat_carrying_phonons_scattering": 2, "tunnelling_percent_of_conductivity": 2}, "structure": {"cell": {"a": 4.755, "c": 4.274}, "sites": [["Al", "2c", "1/3", "2/3", 0], ["W", "1b", 0, 0, 0.5], ["O", "6k", 0.331, 0, 0.2405]], "relaxed_in": "r²SCAN", "starting_structure": "a calculated one, made by putting other elements into a structure from the Materials Project or the Crystallography Open Database and relaxing it with the learned potential PET-OMat"}, "ground_state": {"method": "r²SCAN", "program": "dft", "energy_above_hull_meV_per_atom": 35, "magnetic_order": "none"}, "notes_on_the_results": {"notes": ["The conductivity would be 2% higher without four-phonon scattering, and unchanged in the relaxation-time approximation.", "Our own correction for the longest sound waves, which phono3py's mesh samples poorly, gives 12% of the conductivity.", "By the fitted force constants, the lowest optical mode at Γ is 262 cm⁻¹, moving the atoms mostly along c, with 69% of its kinetic energy on O and 30% on W; and the lowest mode of the waves that double the cell, at L, is 110 cm⁻¹, with 75% of its kinetic energy on W and 19% on Al.", "A separate calculation of its harmonic spectrum, by frozen waves, found no imaginary mode at its own wavevectors.", "The remaining notes are on the crystal's structure and ground state.", "Another structure of this formula, one from Alexandria in space group P4_2/mnm, lies 22 meV per atom below the crystal."]}, "run_times": {"this_property": ["Drawing of randomly displaced supercells: 1 s on 4 vCPUs (Intel Xeon).", "r²SCAN single point, 102 runs: from 7 s (27 atoms, 12 k-points) to 22 s (45 atoms, 12 k-points) on 4 vCPUs (AMD EPYC), summing to 24 min.", "r²SCAN single point, 2 runs (45 atoms, 16 k-points): 9 s each on 16 vCPUs (AMD EPYC).", "r²SCAN DFPT permittivity and Born charges with their ground state (9 atoms, 150 k-points, further k-points of its own for the field's response): 12 s on 4 vCPUs (AMD EPYC).", "phono3py and FourPhonon, phonon Boltzmann transport with three-phonon scattering and randomly sampled four-phonon processes, after a fit of force constants to given forces (9 atoms, 1,331 three-phonon q-points): 5.0 min on 16 vCPUs (AMD EPYC).", "Together these used 3.0 vCPU-hours."]}}